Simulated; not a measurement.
{"formula": "Y3MgIr3Zn2", "space_group": "Amm2", "property": "Mössbauer parameters", "of": {"nucleus": "193Ir"}, "method": {"name": "r²SCAN", "program": "dft", "known_error": "These runs use's own PAW data, which differ from the ground state's."}, "notes": ["Spin–orbit coupling is left out, which can move the gradients at and beside Ir. In our tests it moved some heavy elements' by next to nothing, and Bi's in Bi₂Se₃ by over half."], "values": {"sites": {"Ir1": {"isomer_shift_mm_per_s": 1.43, "quadrupole_splitting_mm_per_s": 1.88, "Vzz_1e21_V_per_m2": 11.7, "asymmetry": 0.53, "Vzz_axis": "along c (towards a neighbouring Y)"}, "Ir2": {"isomer_shift_mm_per_s": 2.15, "quadrupole_splitting_mm_per_s": 2.81, "Vzz_1e21_V_per_m2": 17.8, "asymmetry": 0.37, "Vzz_axis": "along a"}}, "mean_isomer_shift_mm_per_s": 1.91}, "structure": {"cell": {"a": 3.977, "b": 12.317, "c": 7.119}, "sites": [["Y", "2a", 0, 0, 0], ["Y", "4d", 0, 0.2087, 0.396], ["Mg", "2b", 0.5, 0, 0.3606], ["Ir", "2a", 0, 0, 0.6085], ["Ir", "4e", 0.5, 0.1671, 0.1], ["Zn", "4e", 0.5, 0.1233, 0.7188]], "relaxed_in": "r²SCAN", "starting_structure": "a calculated one from the Open Quantum Materials Database"}, "ground_state": {"method": "r²SCAN", "program": "dft", "energy_above_hull_meV_per_atom": 13, "magnetic_order": "none"}, "notes_on_the_results": {"notes": ["The parameters are for atoms at rest. Velocities are for the γ ray of 73 keV. The splitting has the sign of eQVzz, for the ground level's tabulated quadrupole moment Q of +751 mb (Stone, IAEA, INDC(NDS)-0833, 2021). A site's number counts its element's sites in the structure's order.", "By Löwdin's projections in the DFT code, Ir1's d orbitals hold 8.58 electrons, and dxy + dx²−y² − (dxz + dyz)/2 − dz² is 0.00, with z along the axis of Vzz; Ir2's d orbitals hold 8.38 electrons, and dxy + dx²−y² − (dxz + dyz)/2 − dz² is +0.03, with z along the axis of Vzz. These counts move charge from anions to cations, so they compare only between sites with like neighbours, and to about 0.03 electron. A positive imbalance makes Vzz more positive, but uneven p orbitals, which aren't counted, often outweigh it.", "The isomer shift is against Ir metal, from the density at the nucleus by a straight line that is fitted to the measured shifts of 7 sites. So few sites make the known error itself unsure, and five of them are complex ions, which we calculated in salts of our own choice."]}, "run_times": {"this_property": ["r²SCAN single point with electric field gradients (9 atoms, 2,304 k-points): 4.7 min on 4 vCPUs (Intel Xeon).", "r²SCAN single point with electric field gradients on a coarser k-mesh as a check (9 atoms, 1,092 k-points): 37 s on 4 vCPUs (Intel Xeon).", "r²SCAN single point (9 atoms, 528 k-points): 57 s on 4 vCPUs (AMD EPYC).", "Together these used 25 vCPU-minutes."]}}